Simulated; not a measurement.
{"formula": "Sc6Ir7Al16", "space_group": "Fm-3m", "property": "surface energy and work function", "of": {"face": "(1 1 0)", "terminations": ["half a plane of Al, with 2 Sc at 0.36 Å beneath it as cut", "half a plane of Al, with Sc2Ir3Al8 at 1.45 Å beneath it as cut"]}, "method": {"name": "r²SCAN on a slab", "program": "dft", "known_error": "In our r²SCAN tests on four faces of Fe and Ni, work functions were 0.25 to 1.0 eV too low, and Fe's mean surface energy matched measurement; other magnets' are untested."}, "notes": ["The slab was started in the crystal's magnetic order, and no other was tried at the face.", "The surface stress is rough: in our test on one face of a metal, it went from 0.8 to 1.9 N/m with the mesh and the thickness.", "The cut leaves half of one plane on each side, and a face that ends in a whole plane can have very different values.", "The cut breaks 14.0 Ir–Al (2.51 to 2.70 Å), 14.0 Sc–Al (2.95 to 2.97 Å), 13.1 Al–Al (2.75 to 2.95 Å), 7.5 Sc–Ir (3.12 Å) and 5.6 Sc–Sc (3.62 Å) bonds per nm², for the two new faces together.", "The slab's two sides differ, so its energy and stress are their means, and any pair of numbers is in the order of the terminations.", "The slab is bare and stoichiometric. A learned potential (PET-OMat) chose its cut and starting positions, from which r²SCAN relaxed it, with its middle held. A reconstruction may have been missed, and no other thickness was tried.", "The values leave out spin–orbit coupling."], "caution": "The crystal's structure or ground state is in some doubt; see the notes after the results.", "structure": {"cell": {"a": 12.308}, "sites": [["Sc", "24e", 0.2921, 0, 0], ["Ir", "4a", 0, 0, 0], ["Ir", "24d", 0, 0.25, 0.25], ["Al", "32f", 0.12, 0.12, 0.12], ["Al", "32f", 0.3332, 0.3332, 0.3332]], "relaxed_in": "r²SCAN", "starting_structure": "a calculated one from the Materials Project", "slab": {"atoms": 87, "thickness_A": 13.1, "surface_cell": {"a": 8.7, "b": 12.31, "gamma": 90.0}}}, "values": {"mean_surface_energy_J_per_m2": 1.82, "work_function_eV": [4.12, 4.39], "mean_tensile_surface_stress_averaged_over_directions_N_per_m": 2.1, "outer_atoms_move_out_from_slab_middle_A": [{"Al": 0.05}, {"Al": -0.18}]}, "ground_state": {"method": "r²SCAN", "program": "dft", "energy_above_hull_meV_per_atom": 6, "magnetic_order": "ferromagnetic", "kind_of_order_is_decided_in_this_method": false}, "notes_on_the_results": {"notes": ["Another cut of this face gives 1.75 J/m², as the mean of its two sides.", "The remaining notes are on the crystal's structure and ground state.", "The magnetic order is undecided, since the lowest states are too close to rank with confidence. DFT often gives a metal weak moments that the real one lacks, so this one's may not be real."]}, "run_times": {"this_property": ["The learned potential PET-OMat, first guess at the structure, which DFT may not use (29 atoms): 13 s on 4 vCPUs (AMD EPYC).", "The learned potential PET-OMat, screening and relaxations of candidate slabs, 4 runs: from 70 s (at most 96 atoms, 1 face) to 3.7 min (at most 174 atoms, 3 faces) on 16 vCPUs (AMD EPYC), summing to 8.3 min.", "r²SCAN relaxation in a fixed cell, 6 runs (spin-polarised, cell with vacuum): from 2.2 min (58 atoms, 25 k-points, 7 steps) to 14 min (87 atoms, 15 k-points, 7 steps) on 16 vCPUs (AMD EPYC), summing to 38 min.", "r²SCAN single point, 8 runs (spin-polarised): from 2.2 min (58 atoms, 49 k-points, cell with vacuum) to 19 min (87 atoms, 35 k-points, cell with vacuum) on 16 vCPUs (AMD EPYC), summing to 53 min.", "Together these used 27 vCPU-hours.", "These runs were for 5 cuts of its faces together."]}}